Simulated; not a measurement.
{"formula": "RbAgOsCl6", "space_group": "P1", "property": "band gap", "method": {"name": "HSE06, without phonons or spin–orbit coupling", "program": "dft", "known_error": "In our one test on a magnet of a 4d or 5d metal HSE06's gap was about 2 eV wider than the measured one, and in 44 magnetic insulators of 3d metals it missed by 0.7 eV on average."}, "notes": ["The least direct gap is taken within one spin.", "Spin–orbit coupling, which is left out, may change this gap.", "Coordinates of k are in the reciprocal axes of the conventional cell.", "The remaining notes are on the crystal's structure and ground state.", "The magnetic orders were compared without spin–orbit coupling, which is strong on Os, and can change which is lowest.", "r²SCAN+rVV10 can choose the wrong magnetic order, or give one to a crystal that really has none."], "caution": "The crystal's structure or ground state is in some doubt; see the notes after the results.", "values": {"band_gap_eV": 1.34, "gap_type": "between opposite spins", "valence_top_at": "zone-boundary point k = (0.5, −0.5, 0)", "conduction_bottom_at": "zone-boundary point k = (0, 0, 0.5)", "least_direct_gap_eV": 1.43, "least_direct_gap_at": "zone-boundary point k = (0, 0, 0.5)", "band_gap_with_spin_orbit_eV": null}, "structure": {"cell": {"a": 6.733, "b": 8.532, "c": 17.74, "alpha": 93.04, "beta": 93.15, "gamma": 107.55}, "sites": [["Rb", "1a", 0, 0, 0], ["Rb", "1a", 0.0829, 0.547, 0.7785], ["Rb", "1a", 0.2431, 0.9222, 0.4721], ["Rb", "1a", 0.5374, 0.5846, 0.2644], ["Ag", "1a", 0.3614, 0.9696, 0.1989], ["Ag", "1a", 0.5711, 0.3538, 0.9684], ["Ag", "1a", 0.9056, 0.9026, 0.6883], ["Ag", "1a", 0.9753, 0.3898, 0.5037], ["Os", "1a", 0.1616, 0.5552, 0.0181], ["Os", "1a", 0.4861, 0.0793, 0.7667], ["Os", "1a", 0.5783, 0.5767, 0.5239], ["Os", "1a", 0.8926, 0.0866, 0.2809], ["Cl", "1a", 0.0021, 0.8542, 0.2937], ["Cl", "1a", 0.0457, 0.1817, 0.4034], ["Cl", "1a", 0.1027, 0.7286, 0.1175], ["Cl", "1a", 0.1678, 0.9709, 0.8221], ["Cl", "1a", 0.2, 0.3679, 0.9229], ["Cl", "1a", 0.2091, 0.2065, 0.2239], ["Cl", "1a", 0.2939, 0.0134, 0.6495], ["Cl", "1a", 0.3011, 0.5072, 0.6019], ["Cl", "1a", 0.3361, 0.5756, 0.424], ["Cl", "1a", 0.3984, 0.7731, 0.9707], ["Cl", "1a", 0.4327, 0.4929, 0.0863], ["Cl", "1a", 0.4622, 0.3406, 0.7708], ["Cl", "1a", 0.5409, 0.8211, 0.763], ["Cl", "1a", 0.5511, 0.2981, 0.5031], ["Cl", "1a", 0.5755, 0.9627, 0.3333], ["Cl", "1a", 0.6538, 0.8586, 0.5478], ["Cl", "1a", 0.6712, 0.1371, 0.8872], ["Cl", "1a", 0.7283, 0.9689, 0.1609], ["Cl", "1a", 0.8021, 0.1792, 0.707], ["Cl", "1a", 0.8083, 0.3227, 0.2661], ["Cl", "1a", 0.828, 0.5913, 0.6248], ["Cl", "1a", 0.8333, 0.62, 0.4361], ["Cl", "1a", 0.8918, 0.6128, 0.942], ["Cl", "1a", 0.911, 0.3423, 0.0672]], "relaxed_in": "r²SCAN+rVV10", "starting_structure": "a calculated one from the Alexandria database"}, "ground_state": {"method": "r²SCAN+rVV10", "program": "dft", "energy_above_hull_meV_per_atom": 60, "band_gap_eV": 0.24, "band_gap_with_spin_orbit_eV": 0.28, "magnetic_order": "ferrimagnetic", "kind_of_order_is_decided_in_this_method": false}, "notes_on_the_results": {"notes": ["The valence top is in the spin of the positive moments, and the conduction bottom in the other.", "HSE06 with spin–orbit coupling isn't set up here for magnets. The change that the coupling makes in r²SCAN+rVV10 would leave a gap of 1.38 eV, but what it does to this partly filled shell there needn't hold in HSE06.", "The remaining notes are on the crystal's structure and ground state.", "The crystal's relaxation began in space group P312 with 9 atoms in the primitive cell, and didn't keep that symmetry.", "The magnetic order is undecided, since the orders that were compared may have ended in different structures or states. Its opposed Os moments are equal, as in an antiferromagnet, and it counts as ferrimagnetic only because no symmetry relates their sites.", "The ground state's band edges weren't searched for again with spin–orbit coupling, so its gap with that may be too wide.", "Its opposed moments are nearly equal and cancel, but no symmetry relates their sites, so its two spins' bands differ."]}, "run_times": {"this_property": ["HSE06 single point with band energies (36 atoms, 9 k-points, bands at 8 k-points, spin-polarised): 8.1 min on 32 vCPUs (Intel Xeon).", "PBEsol+U single point (36 atoms, 6 k-points, spin-polarised): 1.9 min on 4 vCPUs (Intel Xeon).", "PBEsol+U single point (36 atoms, 6 k-points, spin-polarised): 22 s on 16 vCPUs (Intel Xeon).", "PBEsol+U search for the lowest filling of the orbitals (36 atoms, 6 k-points, spin-polarised, light settings): 2.6 min on 16 vCPUs (Intel Xeon).", "HSE06 single point with band energies (36 atoms, 9 k-points, bands at 8 k-points, spin-polarised): 31 min on 32 vCPUs (Intel Xeon).", "Together these used 22 vCPU-hours."]}}